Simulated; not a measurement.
{"formula": "MgCd4S5", "space_group": "I-4", "property": "point defect", "of": {"defect": "interstitial H"}, "method": {"name": "DD-RSH-CAM supercell at one k-point, with the atoms held where r²SCAN+rVV10 left them after a search in PBEsol, and corrected for its size", "program": "VASP 6.6.1, with our DFT code for the band gap and the permittivities, and pydefect 0.10.1 for the correction", "known_error": "Hydrogen's levels were 0.13 eV from measured ones on average in eight semiconductors."}, "notes": ["Charges from +1 to −1 were calculated, in a supercell of 50 atoms whose images lie 10.9 Å apart. There, at one mean-value k-point, away from Γ, VASP relaxed eleven defect structures with PBEsol, and then, with r²SCAN+rVV10, the best at each charge that the defect held. A relaxation stops, often at its first step in the second functional, once it is predicted to gain under 4 meV more in the first or 8 meV in the second, and that gain is counted. One that runs out of steps may have up to 50 meV left. The size correction (after Kumagai and Oba) uses a static permittivity of 8.2.", "Only its likeliest places were calculated, so a lower one may have been missed. Only the nearest neighbours are listed, so longer bonds may be left out.", "The remaining notes are on the crystal's structure and ground state.", "The gap in r²SCAN+rVV10 is typically 20 to 30% too narrow, by our tests."], "values": {"host_band_gap_eV": 3.26, "stable_charges": [1, -1], "transition_levels": [{"charges": "+1/-1", "above_valence_band_eV": 2.68, "below_conduction_band_eV": 0.58}]}, "structure": {"cell": {"a": 9.181, "c": 5.81}, "sites": [["Mg", "2a", 0, 0, 0], ["Cd", "8g", 0.1005, 0.2981, 0.5008], ["S", "2c", 0, 0.5, 0.25], ["S", "8g", 0.0966, 0.8053, 0.7585]], "relaxed_in": "r²SCAN+rVV10", "starting_structure": "a calculated one, made by putting other elements into a structure from the Materials Project or the Crystallography Open Database and relaxing it with the learned potential PET-OMat"}, "ground_state": {"method": "r²SCAN+rVV10", "program": "our DFT code", "energy_above_hull_meV_per_atom": 14, "magnetic_order": "none"}, "notes_on_the_results": {"notes": ["VASP then ran DD-RSH-CAM on three of the defect's structures and on the perfect cell, with the atoms held. Those are the states that were stable in r²SCAN or might become so, and the hybrid hasn't tested any other charge. The valence-band top is the perfect cell's highest level, moved by r²SCAN's step from its k-point to the true top, and the gap of 3.3 eV is DD-RSH-CAM's by our DFT code. DD-RSH-CAM's share of exact exchange falls from 100% at short range to 20% at long range, which is the inverse of the crystal's electronic permittivity, and is half way between at 0.4 Å.", "As the Fermi level rises through the gap, the defect's charge goes from +1 to −1. (+1/−1) lies 2.68 eV above the valence-band top and 0.58 eV below the conduction-band bottom. It takes more than one electron at once (negative U), and there the charge 0 lies 0.54 eV higher by a hydrogen-like estimate.", "Counting from the valence-band top, the study from r²SCAN+rVV10's energies, in HSE06's gap of 2.6 eV, has (+1/−1) at 2.07 eV. That puts (+1/−1) 0.51 eV below HSE06's conduction-band bottom.", "At a charge of +1, it has 1 S at 1.32 Å. At a charge of −1, it has 1 Mg at 2.07 Å and 3 Cd at 2.09 to 2.45 Å."]}, "run_times": {"this_property": ["Our DFT code, r²SCAN DFPT permittivity and Born charges with their ground state (10 atoms, 81 k-points, further k-points of its own for the field's response): 35 s on 16 vCPUs (AMD EPYC).", "Our DFT code, RPA@r²SCAN dielectric matrix at one q-point with its ground state (10 atoms, 3 k-points, 1,021 empty bands, 150 eV screening cutoff): 25 s on 16 vCPUs (AMD EPYC).", "Our DFT code, DD-RSH-CAM single point (10 atoms, 45 k-points): 57 s on 16 vCPUs (AMD EPYC).", "Our DFT code, r²SCAN single point, 2 runs (10 atoms): 8 s (45 k-points) and 16 s (160 k-points) on 4 vCPUs (AMD EPYC).", "Our DFT code, r²SCAN single point with band energies, 2 runs (10 atoms, 45 k-points): 8 s (bands at 3 k-points) and 15 s (bands at 42 k-points) on 4 vCPUs (AMD EPYC).", "Our DFT code, HSE06 single point (10 atoms, 45 k-points): 36 s on 16 vCPUs (AMD EPYC).", "Our DFT code, r²SCAN single point with band energies (10 atoms, 5×5×5 k-mesh, bands at 4 k-points): 12 s on 4 vCPUs (AMD EPYC).", "Our DFT code, r²SCAN DFPT Γ-point phonons, permittivity and Born charges with their ground state (10 atoms, 81 k-points, further k-points of its own for the field's response): 50 s on 16 vCPUs (AMD EPYC).", "pydefect, finite-size charge corrections, 13 runs: 2 to 3 s each on 4 vCPUs, summing to 28 s.", "Its runs, timed or not, include those on the perfect crystal, and the semilocal search for the defect's structures."]}}